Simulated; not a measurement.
{"formula": "Ca3Pd2Si4", "space_group": "C2/m", "property": "relaxed structure and formation energy", "method": {"name": "r²SCAN", "program": "dft", "known_error": "On alloys and other crystals with few anions or none in our tests, it missed measured formation enthalpies by 0.05 eV per atom and volumes by 1.5% on average. Its competing phases and elements may have used any of our builds. Put on one zero, their energies agreed within 0.13 meV per atom in nine of ten, but about one magnetic run in fifty ended in another state."}, "notes": ["A learned potential took the relaxation's first steps, and DFT finished it. No distortion of lower symmetry was looked for, except any that an order of spins or orbitals brings, so the crystal may be unstable against one.", "The hull is built from a list of measured and predicted phases of these elements, in the same method. Most of those were relaxed by a learned potential and then loosely by DFT, which in a few left the potential's cell as it was.", "In our tests the cohesive energies of 22 transition metals missed by 0.4 eV per atom on average, and a compound carries its elements' errors in proportion.", "The states at the Fermi level are averaged over about 0.1 eV.", "A label such as Ca1 counts that element's sites, in the structure's order.", "The formation energy is relative to fcc Ca, fcc Pd (ferromagnetic in r²SCAN, unlike the real metal; the moments lower that metal by about 10 meV per Pd atom) and diamond Si.", "Our list of phases has no other structure of this formula, so none was compared."], "values": {"formation_energy_eV_per_atom": -0.667, "energy_above_hull_meV_per_atom": 97, "cohesive_energy_eV_per_atom": 4.35, "band_gap_eV": 0.0, "states_at_fermi_level_per_eV_per_atom": 0.48, "unenhanced_sommerfeld_coefficient_mJ_per_K2_per_mol_of_atoms": 1.12, "density_g_per_cm3": 4.15, "volume_Å3_per_atom": 19.8, "magnetic_order": "none", "dimensions_of_bonding": 3, "is_polar": false, "nearest_neighbours_Å": {"Pd–Si": 2.43, "Ca–Si": 3.0}, "neighbours": {"Ca1": "8 Si (4 at 3.08, 2 at 3.12 and 2 at 3.48 Å), 4 Pd at 3.66 Å and 4 Ca at 3.73 Å", "Ca2": "8 Si at 3.00 to 3.38 Å, 4 Pd (2 at 3.06, 1 at 3.07 and 1 at 3.15 Å) and 3 Ca (1 at 3.65 and 2 at 3.73 Å)", "Pd": "4 Si (2 at 2.43, 1 at 2.44 and 1 at 2.66 Å), 6 Ca (4 at 3.06 to 3.15 and 2 at 3.66 Å) and 2 Pd at 3.42 Å", "Si1": "3 Pd (2 at 2.43 and 1 at 2.66 Å), 1 Si at 2.58 Å and 6 Ca at 3.03 to 3.48 Å", "Si2": "1 Pd at 2.44 Å, 2 Si at 2.53 Å and 6 Ca at 3.00 to 3.12 Å"}, "lowest_mixture_of_other_formulas": [{"formula": "Ca2PdSi3", "space_group": "P6/mmm", "share_of_atoms": 0.711, "formation_energy_eV_per_atom": -0.733, "structure_is_by_analogy": true}, {"formula": "Ca4Pd4Si3", "space_group": "C2/c", "share_of_atoms": 0.163, "formation_energy_eV_per_atom": -0.845, "structure_is_from": "the Materials Project"}, {"formula": "Ca5Pd6Si6", "space_group": "Im-3m", "share_of_atoms": 0.126, "formation_energy_eV_per_atom": -0.836, "structure_is_by_analogy": true}], "energy_above_that_mixture_meV_per_atom": 97}, "structure": {"cell": {"a": 10.524, "b": 4.196, "c": 8.317, "beta": 103.96}, "sites": [["Ca", "2a", 0, 0, 0], ["Ca", "4i", 0.3785, 0, 0.3017], ["Pd", "4i", 0.3234, 0, 0.6573], ["Si", "4i", 0.0972, 0, 0.4306], ["Si", "4i", 0.279, 0, 0.9317]], "relaxed_in": "r²SCAN", "before_relaxation": {"source": "a calculated one from the Alexandria database", "space_group": "C2/m", "cell": {"a": 10.543, "b": 4.233, "c": 8.352, "beta": 104.72}, "sites": [["Ca", "2a", 0, 0, 0], ["Ca", "4i", 0.3778, 0, 0.3034], ["Pd", "4i", 0.3258, 0, 0.6622], ["Si", "4i", 0.0983, 0, 0.4294], ["Si", "4i", 0.277, 0, 0.9331]]}}, "notes_on_the_results": {"notes": ["No lower state came from starting with parallel or opposed spins."]}, "run_times": {"relaxation_and_ground_state": ["The learned potential PET-MAD, first guess at the structure, which DFT may not use (9 atoms): 13 s on 4 vCPUs (Intel Xeon).", "r²SCAN single point, 4 runs (9 atoms): from 8 s (200 k-points, light settings) to 19 s (240 k-points, light settings) on 4 vCPUs, summing to 64 s.", "r²SCAN single point, 8 runs: from 5 s (9 atoms, 200 k-points, spin-polarised, light settings) to 13 s (18 atoms, 100 k-points, spin-polarised, light settings) on 16 vCPUs, summing to 74 s.", "r²SCAN relaxation (9 atoms, 240 k-points, 8 steps): 10 s on 16 vCPUs (AMD EPYC).", "r²SCAN single point with band energies (9 atoms, 240 k-points, bands at 369 k-points): 10 s on 16 vCPUs (AMD EPYC).", "Together these used 30 vCPU-minutes."]}}